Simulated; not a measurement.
{"formula": "Ba3InAs3", "space_group": "Pnma", "property": "a calculation that gave no result", "of": {"calculation": "the electrons' response", "settings": {"functional": "hse06"}}, "method": {"name": "the electrons' response in HSE06, for the crystal as relaxed in r²SCAN+rVV10", "program": "dft"}, "caution": "The crystal's structure or ground state is in some doubt; see the notes after the results.", "structure": {"cell": {"a": 13.985, "b": 4.617, "c": 14.43}, "sites": [["Ba", "4c", 0.0805, 0.25, 0.108], ["Ba", "4c", 0.2773, 0.25, 0.3001], ["Ba", "4c", 0.3641, 0.25, 0.0012], ["In", "4c", 0.0548, 0.25, 0.7031], ["As", "4c", 0.042, 0.25, 0.3507], ["As", "4c", 0.087, 0.25, 0.8853], ["As", "4c", 0.2336, 0.25, 0.628]], "relaxed_in": "r²SCAN+rVV10", "starting_structure": "a measured one from the Crystallography Open Database"}, "ground_state": {"method": "r²SCAN+rVV10", "program": "dft", "energy_above_hull_meV_per_atom": 0, "magnetic_order": "none"}, "notes_on_the_results": {"notes": ["It was stopped before it finished.", "The remaining notes are on the crystal's structure and ground state.", "An estimate puts this formula's other structure higher. It rests on a stored DFT result in the DFT code's r²SCAN, shifted by a fit to the scale of the DFT code's r²SCAN+rVV10. Only the shift depends on a structure that a learned potential relaxed.", "At its size, the gap in r²SCAN+rVV10 is typically 20 to 40% too narrow, by our tests, and can be under half the real one."]}, "run_times": {"this_calculation": ["HSE06 single point (28 atoms, 12 k-points): 1.8 min on 16 vCPUs (Intel Xeon).", "HSE06 DFPT permittivity and Born charges with their ground state, unfinished (28 atoms, 12 k-points): 10 h on 32 vCPUs (Intel Xeon).", "Together these used 321 vCPU-hours."]}}